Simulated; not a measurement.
{"formula": "CsCaAsI6", "space_group": "P312", "property": "Bader charges", "method": {"name": "r²SCAN+rVV10, with Bader's analysis of the density", "program": "our DFT code", "known_error": "In our tests on over 100 crystals, our DFT code's and VASP's mean charges of an element differed by 0.01 e in the median, and by about 0.3 e at most, in perchlorates, where our DFT code's match a calculation with all the electrons."}, "notes": ["A Bader charge is not an oxidation state: in a salt it's usually smaller, and in an alloy it also counts how the atoms share the space.", "Our own script averages the atoms' charges, and gives any maximum of the density on a bond between two like atoms of a non-metal or metalloid to those atoms.", "The values leave out spin–orbit coupling.", "The remaining notes are on the crystal's structure and ground state.", "The gap of a halide in r²SCAN+rVV10 is typically 25 to 35% too narrow, by our tests.", "With spin–orbit coupling a gap in r²SCAN+rVV10 is usually too narrow, so it needn't be nearer the real one than the gap without."], "values": {"mean_charges_e": {"Cs": 0.84, "Ca": 1.51, "As": 0.7, "I": -0.51}, "mean_basin_volumes_Å3": {"Cs": 40.9, "Ca": 14.4, "As": 18.4, "I": 52.4}}, "structure": {"cell": {"a": 7.696, "c": 8.429}, "sites": [["Cs", "1a", 0, 0, 0], ["Ca", "1d", "1/3", "2/3", 0.5], ["As", "1f", "2/3", "1/3", 0.5], ["I", "6l", 0.375, 0.0223, 0.7018]], "relaxed_in": "r²SCAN+rVV10", "starting_structure": "a calculated one from the Alexandria database"}, "ground_state": {"method": "r²SCAN+rVV10", "program": "our DFT code", "energy_above_hull_meV_per_atom": 86, "magnetic_order": "none"}, "notes_on_the_results": {"notes": ["The basins leave out 10% of the cell, where the density is under 0.001 electrons per bohr³."]}, "run_times": {"this_property": ["Our DFT code, r²SCAN+rVV10 single point with Bader charges (9 atoms, 5×5×5 k-mesh): 21 s on 4 vCPUs (AMD EPYC)."]}}